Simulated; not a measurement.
{"formula": "SrCuScSe2S", "space_group": "Cmcm", "property": "point defect", "of": {"defect": "Se on S's site"}, "method": {"name": "r²SCAN supercell at one k-point, searched from several starting structures in PBEsol, corrected for its size, and set against HSE06's band edges", "program": "VASP 6.6.1, with our DFT code for the band edges and the permittivity, and pydefect 0.10.1 for the correction"}, "notes": ["Charges from +2 to −2 were calculated, in a supercell of 60 atoms whose images lie 9.9 Å apart. There, at one mean-value k-point, away from Γ, VASP relaxed 15 defect structures with PBEsol, and then, with r²SCAN, the best at each charge that the defect held. A relaxation stops, often at its first step in the second functional, once it is predicted to gain under 4 meV more in the first or 8 meV in the second, and that gain is counted. One that runs out of steps may have up to 50 meV left. The size correction (after Kumagai and Oba) uses a static permittivity of 14 to 21 by axis.", "An electron that might trap itself beside it wasn't sought. Only the nearest neighbours are listed, so longer bonds may be left out.", "The remaining notes are on the crystal's structure and ground state.", "r²SCAN puts Cu's and Ag's filled d levels too high, so such a compound's gap is typically 0.6 to 1.1 eV too narrow, and can close."], "values": {"host_band_gap_eV": 1.62, "stable_charges": [0], "transition_levels": [], "formation_energy_with_fermi_level_at_valence_band_top_eV": {"0": 0.02}, "formation_energy_with_fermi_level_in_mid_gap_eV": 0.02, "growth_for_these_energies": {"favours_the_defect": "most", "chemical_potentials_from_elements_at_0_K_eV": {"Se": 0.0, "S": -0.4}, "in_equilibrium_with": ["solid SrCuScSe₃ from OQMD"]}, "opposite_growth": {"chemical_potentials_from_elements_at_0_K_eV": {"Se": -0.93, "S": -1.25}, "in_equilibrium_with": ["solid SrCuScS₃ from Alexandria"], "adds_to_formation_energy_eV": 0.09}}, "structure": {"cell": {"a": 3.935, "b": 13.292, "c": 9.914}, "sites": [["Sr", "4c", 0, 0.2606, 0.25], ["Cu", "4c", 0, 0.5253, 0.25], ["Sc", "4a", 0, 0, 0], ["Se", "8f", 0, 0.3635, 0.5564], ["S", "4c", 0, 0.9319, 0.25]], "relaxed_in": "r²SCAN", "starting_structure": "a calculated one from the Open Quantum Materials Database"}, "ground_state": {"method": "r²SCAN", "program": "our DFT code", "energy_above_hull_meV_per_atom": 0, "magnetic_order": "none"}, "notes_on_the_results": {"notes": ["Aligned by the mean electrostatic potential, HSE06's valence-band top lies 0.49 eV below r²SCAN's, and its conduction-band bottom 0.15 eV above r²SCAN's, whose gap is 0.98 eV with the supercell's settings. Unless it is said below, a deep level stays put while those edges move, so its depth changes by that edge's shift.", "The defect is neutral at every Fermi level, with no level in the gap.", "At a charge of 0, it has 2 Cu at 2.46 Å, 2 Sc at 2.71 Å and 2 Sr at 3.05 Å, where S had 2 Cu at 2.33 Å, 2 Sc at 2.64 Å and 2 Sr at 3.01 Å."], "on_the_method": {"known_error": "This sort of defect wasn't checked systematically, but donors' levels deeper than 0.1 eV were 0.4 eV from measured ones on average, and anion vacancies' 0.6 eV; formation energies were 0.5 eV off for Schottky and Frenkel pairs, nearly all in halides, and a like calculation of neutral oxygen vacancies was 0.8 eV off."}}, "run_times": {"this_property": ["Our DFT code, r²SCAN single point (12 atoms, 48 k-points): 14 s on 4 vCPUs (Intel Xeon).", "Our DFT code, HSE06 single point with band energies (12 atoms, 81 k-points, bands at 1 k-point): 94 s on 16 vCPUs (AMD EPYC).", "Our DFT code, r²SCAN single point with band energies (12 atoms, 96 k-points, bands at 4 k-points): 33 s on 4 vCPUs (Intel Xeon).", "Our DFT code, r²SCAN DFPT Γ-point phonons, permittivity and Born charges with their ground state (12 atoms, 96 k-points, further k-points of its own for the field's response): 53 s on 16 vCPUs (AMD EPYC).", "pydefect, finite-size charge corrections, 12 runs: 2 to 3 s each on 4 vCPUs (AMD EPYC), summing to 30 s.", "Its runs, timed or not, include those on the perfect crystal, and any on an element, but not those behind its hull of competing phases."]}}